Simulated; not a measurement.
{"fragment": "Cl", "formula": "Cl", "covered_by": "CH2CHCH2*, 2 in the cell, or 1.7 a nm²", "face": "NiSi(111)", "about": "Part of a network of reactions for the thermal atomic layer deposition of NiSi on itself. The slab was cut from the crystal at rev-vdW-DF2's lattice (a = 5.156, b = 3.364, c = 5.600 Å), and is 8.2 Å thick, with its lowest 57% of atoms held and Ni and Si outermost. In rev-vdW-DF2 it had the lowest surface energy, by only 1 to 3%, of 39 endings of 9 low-index faces that aren't polar, each in its smallest cell, at chemical potentials midway between those of the film's equilibria with its two neighbouring solids. In rev-vdW-DF2's tests of this slab with Cl, CO and an adatom, a finer k-mesh than the energies' moved an energy of adsorption by up to 0.01 eV (0.8%), a wider cell (where the site was the same) by 0.009 eV (0.7%), and more held layers by 0.03 eV (2.3%), where the percentages are of those energies' mean size.", "method": "Plane-wave PAW DFT in our DFT code. rev-vdW-DF2 made the structures and vibrations, from starts that learned potentials proposed, and r²SCAN+rVV10, optB88-vdW and RPBE are single points on those structures. optB88-vdW is close kin to rev-vdW-DF2, so their agreement shows little. RPBE has no dispersion, so it binds large fragments too weakly, to the slab and to each other. A star marks what is adsorbed. Energies are electronic, with no zero-point energy unless they say so. PET-MAD ran with D3 dispersion. The slab is Ni42Si48, with its lowest 51 atoms held, in a cell of 1.16 nm² by 25 Å, with a dipole correction. Its k-mesh is 2×2 shifted for structures and 3×3 shifted for energies, which are extrapolated from a Gaussian smearing of 0.2 eV. Each energy had a search for lower electronic states. rev-vdW-DF2's also tested for a magnet, and the other methods have spin only where it found one. In a bond or a structure the slab's atoms are marked (s) and the layer's (l), and z is from the slab's highest atom under the layer alone. Atoms count as bonded within 1.22 times the sum of their covalent radii plus 0.1 Å, and hollows of different stacking aren't told apart. Wavenumbers are with the slab held still, so by the reduced mass the stretch of a bond to one of its atoms is too low, by up to about half where that atom is much the lighter. The layer is held still too, so the stretch of a heavy atom's bond to one of its light atoms can be several times too low. The layer's copies are spectators, and whatever the equation names is added to them. Every structure has that same count, which stay whole on the slab but are arranged anew, and its energy is taken against the layer alone, as its own search arranged it, which needn't be the lowest way. What is added can squeeze the spectators into the rest of a small cell, which can cost more than on a wide face at this coverage. Only a metal atom that is added, bare or in a complex, may bond to spectators, and not if one of its ligands is their like. Any other bond to one counts as another species, and so as another step. Whether such a layer would form, or last at a process's temperature, isn't tested here.", "the_layer_alone_in_rev-vdW-DF2": {"copies_by_their_bonds": {"C to 1 Si (×3)": 2}}, "known_errors": ["Against 9 binding energies of H, O and small molecules on Ru, Rh and Ir, derived from measurements, the mean absolute error was 0.33 eV (29% of the mean size) in rev-vdW-DF2, 0.49 (43%) in r²SCAN+rVV10, 0.33 (29%) in optB88-vdW and 0.29 (25%) in RPBE. In rev-vdW-DF2, all of them were too strong. RPBE's error is mostly that of NH₃ and two alkanes, which it binds too weakly or not at all. In rev-vdW-DF2, 7 differences between them of over 0.2 eV (0.61 on average) were 25% off, and 100% had the right sign. So rev-vdW-DF2 missed our pass mark (0.2 eV and 25%, with differences under 50% off and 85% right in sign). Trends between faces are barely tested. No measured case had a halogen, a precursor or a large ligand, or was on Mo or a compound.", "That check is of clean faces. Among spectators only two values were checked, water's binding among O on Ru and CO's barrier to burning among O on Rh (with 0.44 of a layer, against the measured 0.5), and the mean absolute error was 0.18 eV (20% of the mean size) in rev-vdW-DF2, 0.33 (37%) in r²SCAN+rVV10, 0.18 (21%) in optB88-vdW and 0.27 (30%) in RPBE. These are too few for a pass.", "A lower arrangement may exist. A fragment that is no step's reactant has seldom had such a start.", "Of 161 random states and tops on covered faces, a search twice as long from another seed found one lower by over 0.1 eV for 29 (18%), by 1.12 eV at most, and only a higher one for 25. It found one for 1 of the 2 that had none.", "In 14 random cases with no spin in the narrower cells, VASP's r²SCAN+rVV10 gave the saddles' heights over their two ends within 0.008 eV of this program's on average (1.0% of their mean size), and 0.04 eV at worst."], "search": "The learned potential PET-MAD relaxed 62 starts, and then 32 changes to the lowest. Another learned potential relaxed the lowest again. DFT relaxed 2 of the proposed structures.", "reaction": "Cl(g) → Cl*", "its_energy_eV": {"covered": {"rev-vdW-DF2": -3.91, "r²SCAN+rVV10": -4.05, "optB88-vdW": -3.9, "RPBE": -3.5, "range": "0.55 eV, 14% of their mean size (0.15 eV without RPBE)", "signs": "agree"}, "clean": {"rev-vdW-DF2": -3.84, "r²SCAN+rVV10": -3.98, "optB88-vdW": -3.82, "RPBE": -3.45}}, "rise_from_the_clean_face_eV": {"rev-vdW-DF2": -0.07, "r²SCAN+rVV10": -0.07, "optB88-vdW": -0.08, "RPBE": -0.05, "range": "0.03 eV, of values near zero (0.01 eV without RPBE)", "signs": "agree"}, "in_rev-vdW-DF2": {"bonded": "Cl to 1 Si", "bonded_on_the_clean_face": "Cl to 1 Si", "bonds_to_the_slab_Å": {"Cl1–Si(s)": [2.12]}, "bader_charge_e": -0.75, "work_function_eV": {"the_layer_alone": 4.2, "with_it": 4.39}, "to_the_nearest_spectators_Å": ["Cl1–C(l) 3.77", "Cl1–H(l) 4.37"], "structure_Å": "Cl1 0.00 0.00 2.03; Si(s) 0.50 -0.05 -0.02; C(l) -0.02 3.74 1.57; H(l) 4.36 0.09 1.77"}, "run_times": ["a search for a fragment's layers with the learned potential PET-MAD (154 atoms): 4,420 s on 16 vCPUs (AMD EPYC).", "anneals by molecular dynamics, and relaxations with a learned potential, and not DFT (106 atoms): 54 s on one shared H100.", "relaxations with a learned potential, and not DFT, 2 runs (106 to 107 atoms): 1 s each on one shared H100.", "rev-vdW-DF2 relaxation of a slab in our DFT code, 5 runs (106 to 107 atoms): 52 to 172 s each on 16 vCPUs (AMD EPYC, Intel Xeon).", "rev-vdW-DF2 single point on a slab in our DFT code, with a search for lower electronic states, 4 runs (106 to 107 atoms): 37 to 421 s each on 16 vCPUs (AMD EPYC).", "a search for a fragment's poses with the learned potential PET-MAD (91 atoms): 114 s on 16 vCPUs (AMD EPYC).", "a search for a fragment's poses among spectators with the learned potential PET-MAD (107 atoms): 179 s on 16 vCPUs (AMD EPYC).", "r²SCAN+rVV10 single point on a slab in our DFT code, with a search for lower electronic states, 2 runs (106 to 107 atoms): 218 to 232 s each on 16 vCPUs (Intel Xeon).", "optB88-vdW single point on a slab in our DFT code, with a search for lower electronic states, 2 runs (106 to 107 atoms): 78 to 85 s each on 16 vCPUs (AMD EPYC, Intel Xeon).", "RPBE single point on a slab in our DFT code, with a search for lower electronic states, 2 runs (106 to 107 atoms): 63 s each on 16 vCPUs (AMD EPYC, Intel Xeon).", "rev-vdW-DF2 force constants of an adsorbate by finite differences in our DFT code (107 atoms): 207 s on 16 vCPUs (Intel Xeon)."]}